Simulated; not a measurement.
{"formula": "La2Si2O7", "space_group": "P2_1/c", "property": "Seebeck coefficient against doping and temperature", "of": {"carriers": "electrons"}, "method": {"name": "Boltzmann equation at a constant relaxation time, on r²SCAN's bands with spin–orbit coupling", "program": "The DFT code and BoltzTraP2 26.3.1", "known_error": "In our only tests with gaps over 1 eV in r²SCAN, on three oxides and TiCoSb, whose gaps reach 2.2 eV, it fell short of all 14 measured coefficients, typically by a third. Our checks add no k-points between the lines that a note describes, so a value can occasionally be off by several times what they show, above all where many bands cross near an edge, as in a supercell."}, "notes": ["Each mass is that of one parabolic band with as many electrons and the same conductivity or Seebeck coefficient.", "The values without an axis are for grains of all orientations side by side. In so low a symmetry the axes are the conductivity's principal ones, which are found anew at each doping and temperature.", "While one sign of carrier conducts, the coefficient depends on how the relaxation time changes with energy, and not on its length. The second set of values has scattering in proportion to the density of states, which in doped crystals missed measurements by more, nearly always falling short, and sometimes had the wrong sign.", "The highest power factor is sought among the dopings of 10¹⁷ to 10²¹ per cm³ that give the coefficient the carriers' own sign, and leave the Fermi level within 0.5 eV of the gap.", "Doping only moves the Fermi level in the static crystal's bands, which is crude at 10²¹ per cm³. Phonon drag and polarons are left out, and whether the crystal can be so doped or so heated isn't calculated.", "The remaining notes are on the crystal's structure and ground state.", "A crystal with this formula and space group has been made, but this one began from another, predicted structure, and needn't have the same arrangement of atoms.", "The gap in r²SCAN is typically 20 to 30% too narrow, by our tests."], "caution": "The crystal's structure or ground state is in some doubt; see the notes after the results.", "structure": {"cell": {"a": 4.713, "b": 11.574, "c": 5.885, "beta": 95.57}, "sites": [["La", "4e", 0.3769, 0.1478, 0.5942], ["Si", "4e", 0.1382, 0.6086, 0.3656], ["O", "2a", 0, 0, 0], ["O", "4e", 0.1194, 0.1938, 0.2323], ["O", "4e", 0.2839, 0.5556, 0.1463], ["O", "4e", 0.3681, 0.6773, 0.5384]], "relaxed_in": "r²SCAN", "starting_structure": "a calculated one from the Open Quantum Materials Database"}, "values": {"net_doping_per_cm3": [1e+18, 1e+19, 1e+20, 1e+21], "seebeck_coefficient_microvolt_per_K": {"300 K": [-447, -253, -94, -33], "600 K": [-553, -357, -178, -66], "900 K": [-655, -458, -267, -114]}, "seebeck_coefficient_with_scattering_by_density_of_states_microvolt_per_K": {"300 K": [-396, -204, -52, 93], "600 K": [-490, -294, -112, 36], "900 K": [-586, -388, -196, -27]}, "seebeck_coefficient_by_axis_microvolt_per_K": {"best conducting": {"300 K": [-448, -255, -96, -38], "600 K": [-558, -362, -184, -73], "900 K": [-662, -464, -274, -120]}, "second": {"300 K": [-444, -251, -89, -42], "600 K": [-556, -360, -182, -73], "900 K": [-659, -462, -272, -117]}, "third": {"300 K": [-446, -253, -94, -7], "600 K": [-543, -347, -165, -45], "900 K": [-641, -443, -252, -97]}}, "conductivity_over_relaxation_time_1e18_per_ohm_m_s": {"300 K": [0.038, 0.38, 3.4, 13], "600 K": [0.028, 0.28, 2.4, 9.7], "900 K": [0.012, 0.12, 1.1, 6.2]}, "conductivity_over_relaxation_time_by_axis_1e18_per_ohm_m_s": {"best conducting": {"300 K": [0.047, 0.47, 4.3, 18], "600 K": [0.035, 0.35, 3.0, 13], "900 K": [0.016, 0.16, 1.5, 8.4]}, "second": {"300 K": [0.034, 0.34, 3.0, 13], "600 K": [0.024, 0.24, 2.1, 9.1], "900 K": [0.011, 0.11, 0.99, 5.7]}, "third": {"300 K": [0.033, 0.33, 3.0, 8.2], "600 K": [0.024, 0.24, 2.0, 6.8], "900 K": [0.01, 0.099, 0.89, 4.5]}}, "fermi_level_above_the_conduction_band_bottom_eV": {"300 K": [-0.07, 0.0, 0.1, 0.28], "600 K": [-0.21, -0.09, 0.05, 0.22], "900 K": [-0.42, -0.24, -0.05, 0.14]}, "conductivity_mass_in_electron_masses": {"300 K": [0.74, 0.74, 0.83, 2.1], "600 K": [1.0, 1.0, 1.2, 2.9], "900 K": [2.3, 2.3, 2.5, 4.6]}, "seebeck_mass_in_electron_masses": {"300 K": [0.7, 0.7, 0.72, 1.1], "600 K": [0.8, 0.8, 0.85, 1.1], "900 K": [1.2, 1.2, 1.2, 1.4]}, "highest_power_factor_over_relaxation_time_1e10_W_per_m_K2_s": {"300 K": 3.2, "600 K": 7.6, "900 K": 9.8}, "doping_at_that_power_factor_per_cm3": {"300 K": 5e+19, "600 K": 1e+20, "900 K": 3e+20}, "seebeck_coefficient_at_that_power_factor_microvolt_per_K": {"300 K": -136, "600 K": -156, "900 K": -178}, "gap_of_these_bands_eV": 5.16}, "ground_state": {"method": "r²SCAN", "program": "dft", "energy_above_hull_meV_per_atom": 57, "magnetic_order": "none"}, "notes_on_the_results": {"notes": ["The bands have a gap of 5.16 eV, against a gap of 5.15 eV without spin–orbit coupling. r²SCAN puts empty f bands too low and filled ones too high, so these results would be unreliable if the narrow f bands of La lay near a band edge, which this calculation doesn't tell.", "Within 0.3 eV of their bottom, the conduction bands have minima at Γ (one valley) and at a point near k = (0.15, 0, 0.42) (2 valleys, 0.26 eV higher). Here k is in the reciprocal axes of the conventional cell. Valleys with a barrier of under 15 meV between them count as one. Where two bands cross, the interpolation can make the crossing look like a valley.", "The sums count the calculated bands' states within 1.2 eV of the band edges, with BoltzTraP2's limit on the Fermi function's argument (fd._FD_XMAX) set to 60. For the second set, our script finds the mean squared velocity at each energy in bins of 0.005 meV, on up to eight randomly shifted k-meshes. Some of the higher conduction bands in that range were left out, which can make the values at 900 K slightly off.", "BoltzTraP2 interpolated the bands from 621 k-points that symmetry leaves distinct, and misses further points near the edges by about 3 meV. The crystal's lattice planes lie up to 11.6 Å apart, so each k-point near a band edge was put on a line of 16 across the zone, at right angles to those planes. As a check, the sums were repeated with lines of half as many, and with a Fourier series that is smoother from one line to the next, each time with other random shifts. That changes the given tables of Seebeck coefficients and conductivities by 4% or less, with a coefficient's size taken as at least 86 μV/K and at most 500.", "The remaining notes are on the crystal's structure and ground state.", "The crystal lies 57 meV per atom above another structure of this formula, in space group P4_1."]}, "run_times": {"this_property": ["r²SCAN+SOC single point with band energies, 3 runs (22 atoms, 30 k-points): from 25 s (bands at 47 k-points) to 46 s (bands at 86 k-points) on 16 vCPUs (AMD EPYC), summing to 97 s.", "r²SCAN+SOC single point with band energies, 3 runs (22 atoms, 30 k-points): from 59 s (bands at 167 k-points) to 2.6 min (bands at 166 k-points) on 16 vCPUs (Intel Xeon), summing to 4.6 min.", "BoltzTraP2, band interpolation and Boltzmann transport, 3 runs (22 atoms, 36 bands): from 57 s (335 irreducible k-points) to 82 s (621 irreducible k-points) on 4 vCPUs (AMD EPYC), summing to 3.5 min.", "BoltzTraP2, band interpolation and search for valleys (22 atoms, 36 bands, 128 irreducible k-points): 4 s on 4 vCPUs (AMD EPYC).", "Together these used 1.9 vCPU-hours."]}}